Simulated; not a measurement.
{"formula": "Tl2UBr6", "space_group": "P-1", "property": "electric field gradients and quadrupole couplings", "method": {"name": "r²SCAN+rVV10", "program": "dft", "known_error": "In our tests on 74 crystals, none a known magnet or with a U, 83 quadrupole couplings lay typically 10% from the measured ones, but small ones can be far off, and in four salts with nearly degenerate d orbitals Fe's Mössbauer splittings were mostly 1.6 to 3 times too large."}, "notes": ["The gradients are for atoms at rest. Vzz is the tensor's principal value of largest size. A coupling is the size of eQVzz/h, for the isotope's tabulated quadrupole moment Q (Stone, IAEA, INDC(NDS)-0833, 2021). A site's number counts its element's sites in the structure's order.", "Spin–orbit coupling is left out, which can move the gradients at and beside Tl and U. In our tests it moved some heavy elements' by next to nothing, and Bi's in Bi₂Se₃ by over half.", "We haven't compared a gradient at Tl with measurement, so the known error doesn't cover it.", "The gradients are those of the magnetic state, whose order, uneven filling of the orbitals or slight distortion can give a site a gradient or an asymmetry that the structure's symmetry forbids. Where it makes a site's atoms differ, the largest is given. An NQR line leaves out the hyperfine field of that order, which would split it.", "The remaining notes are on the crystal's structure and ground state.", "A partly filled 5f shell has several states in r²SCAN, and a calculation can end in one that is up to 0.1 eV per atom above the lowest, with another gap and another ranking of the magnetic orders. An order of the 5f electrons can distort a crystal far more here than it really does: in our tests it strained a cubic one by 3.5%.", "The ground state's moments on uranium are the spins alone, without the orbital moments that spin–orbit coupling brings. The real moments on uranium, and their order, may be quite different, or they may vanish.", "r²SCAN puts the filled 5f levels of uranium too high and the empty ones too low, so the real gap may be much wider than r²SCAN's, as it was by 1.5 to 2 eV in our tests of three dioxides.", "r²SCAN+rVV10 can choose the wrong magnetic order, or give one to a crystal that really has none."], "caution": "Some of these results are doubtful; see the notes after them.", "values": {"sites": {"Tl": {"Vzz_1e21_V_per_m2": -3.86, "asymmetry": 0.62}, "U": {"Vzz_1e21_V_per_m2": null}, "Br1": {"Vzz_1e21_V_per_m2": -4.7, "asymmetry": 0.75, "Vzz_axis": "at 82° to its shortest bond (to U)", "isotope": "79Br", "quadrupole_coupling_size_MHz": 35.1, "highest_NQR_line_MHz": 19.1}, "Br2": {"Vzz_1e21_V_per_m2": 4.39, "asymmetry": 0.9, "Vzz_axis": "towards a neighbouring U", "isotope": "79Br", "quadrupole_coupling_size_MHz": 32.7, "highest_NQR_line_MHz": 18.5}, "Br3": {"Vzz_1e21_V_per_m2": 2.43, "asymmetry": 0.75, "Vzz_axis": "at 20° to its shortest bond (to U)", "isotope": "79Br", "quadrupole_coupling_size_MHz": 18.2, "highest_NQR_line_MHz": 9.9}}}, "structure": {"cell": {"a": 7.465, "b": 7.496, "c": 7.499, "alpha": 117.74, "beta": 90.79, "gamma": 119.56}, "sites": [["Tl", "2i", 0.2561, 0.5007, 0.7236], ["U", "1a", 0, 0, 0], ["Br", "2i", 0.1927, 0.9922, 0.6859], ["Br", "2i", 0.281, 0.9411, 0.1715], ["Br", "2i", 0.2941, 0.5042, 0.2781]], "relaxed_in": "r²SCAN+rVV10", "starting_structure": "a calculated one, made by putting other elements into a structure from the Materials Project or the Crystallography Open Database and relaxing it with the learned potential PET-OMat"}, "ground_state": {"method": "r²SCAN+rVV10", "program": "dft", "energy_above_hull_meV_per_atom": 7, "magnetic_order": "ferromagnetic", "kind_of_order_is_decided_in_this_method": false}, "notes_on_the_results": {"notes": ["In 10²¹ V/m², Vzz comes out as −10.1 (asymmetry 0.24) at U. That isn't given as a value, since the f shell may be partly filled, and this calculation can't be relied on for which of its orbitals are filled.", "By Löwdin's projections, Br1's p orbital along the axis of Vzz holds 1.80 electrons, and the two across it 1.74 each on average; Br2's p orbital along the axis of Vzz holds 1.70 electrons, and the two across it 1.79 each on average; Br3's p orbital along the axis of Vzz holds 1.73 electrons, and the two across it 1.78 each on average. These counts move charge from anions to cations, so they compare only between sites with like neighbours, and to about 0.03 electron. In our tests an imbalance of under 0.2 electron followed the gradient poorly.", "Where the asymmetry is near 1, Vzz's sign and axis say little.", "The remaining notes are on the crystal's structure and ground state.", "The crystal's relaxation began in space group R-3 with 9 atoms in the primitive cell, and didn't keep that symmetry.", "The crystal lies 7 meV per atom above another structure of this formula, one from Alexandria in space group P2_1/c.", "The magnetic order is undecided, since the lowest states are too close to rank with confidence. The spins lie 7.5 Å or more apart and hardly couple, so they would be paramagnetic at all but the lowest temperatures.", "The gap depends on the order: in r²SCAN+rVV10 and on the same k-points, another state, with opposed spins and no net moment, has a gap that is 0.07 eV wider."]}, "run_times": {"this_property": ["r²SCAN+rVV10 single point with electric field gradients (18 atoms, 64 k-points, spin-polarised): 5.0 min on 16 vCPUs (AMD EPYC).", "r²SCAN+rVV10 single point (18 atoms, 64 k-points, spin-polarised): 9.2 min on 16 vCPUs (AMD EPYC).", "Together these used 3.8 vCPU-hours."]}}